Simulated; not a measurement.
{"series": "Ions by the loss of AsH3 from InMeₙ(AsH3), in the gas", "what_changes": "the number of Me ligands, n", "about": "These values are gathered from the members' own records, and the series may have further members that aren't given here. A pair of members is compared in the methods that have both. The methods disagree on it if two put it in opposite orders, each by more than any stated margin, and it's otherwise too close to tell if one is within that margin. Signs are counted likewise. A percentage is null where the mean size is within the margin. Agreement between methods doesn't show that they're right.", "quantities": [{"quantity": "the threshold at 0 K of dissociative ionisation, in eV", "methods_and_checks": ["A threshold is the least energy that an electron has to bring for the parts at rest, with no barrier or resonance calculated, and a negative one means that the step gives out energy. Single points in PySCF, in a triple-zeta basis with diffuse functions (quadruple zeta for CCSD(T)), on ωB97X-D3(BJ) structures, with a shared spin–orbit shift and, unless the value is vertical, zero-point energy. A member may never have been made. Each ion has the lowest form that any start reached. Other isomers weren't searched for, and may lie lower. The check that follows covers only the members that are marked as within it. On 16 measured thresholds of dissociative ionisation (of halomethanes, three hydrides and three carbonyls), ωB97M-V is off by a mean of 0.25 eV (2.1%), which passes the limit of 3% that was set beforehand, as do its trends."], "members": [{"member": "e⁻ + In(AsH3) → In⁺ + AsH3 + 2 e⁻", "ωB97M-V": 5.73, "PBE0-D3(BJ)": 5.93, "r²SCAN-D4": 6.03, "B2GP-PLYP-D3(BJ)": 5.85, "CCSD(T)": 5.73}, {"member": "e⁻ + InMe(AsH3) → InMe⁺ + AsH3 + 2 e⁻", "ωB97M-V": 7.51, "PBE0-D3(BJ)": 7.44, "r²SCAN-D4": 7.39, "B2GP-PLYP-D3(BJ)": 7.5, "CCSD(T)": 7.52}, {"member": "e⁻ + InMe2(AsH3) → InMe2⁺ + AsH3 + 2 e⁻", "ωB97M-V": 5.97, "PBE0-D3(BJ)": 6.02, "r²SCAN-D4": 6.1, "B2GP-PLYP-D3(BJ)": 6.01, "CCSD(T)": 6.02}], "agreement": {"margin": 0.05, "all methods": {"on_each_member's_sign": {"agree": 3, "disagree": 0}, "on_each_pair's_order": {"agree": 3, "disagree": 0}}, "PBE0-D3(BJ) against ωB97M-V": {"on_each_member's_sign": {"agree": 3, "disagree": 0}, "on_each_pair's_order": {"agree": 3, "disagree": 0}, "mean_difference": 0.06, "mean_absolute_difference_as_percent_of_the_mean_size": 1.7, "mean_absolute_difference_in_changes_between_members_as_percent_of_their_mean_size": 15.2}, "r²SCAN-D4 against ωB97M-V": {"on_each_member's_sign": {"agree": 3, "disagree": 0}, "on_each_pair's_order": {"agree": 3, "disagree": 0}, "mean_difference": 0.103, "mean_absolute_difference_as_percent_of_the_mean_size": 2.9, "mean_absolute_difference_in_changes_between_members_as_percent_of_their_mean_size": 23.6}, "B2GP-PLYP-D3(BJ) against ωB97M-V": {"on_each_member's_sign": {"agree": 3, "disagree": 0}, "on_each_pair's_order": {"agree": 3, "disagree": 0}, "mean_difference": 0.05, "mean_absolute_difference_as_percent_of_the_mean_size": 0.9, "mean_absolute_difference_in_changes_between_members_as_percent_of_their_mean_size": 7.3}, "CCSD(T) against ωB97M-V": {"on_each_member's_sign": {"agree": 3, "disagree": 0}, "on_each_pair's_order": {"agree": 3, "disagree": 0}, "mean_difference": 0.02, "mean_absolute_difference_as_percent_of_the_mean_size": 0.3, "mean_absolute_difference_in_changes_between_members_as_percent_of_their_mean_size": 2.8}}}, {"quantity": "the threshold at 0 K of dissociative attachment, with the electron on what remains, in eV", "methods_and_checks": ["A threshold is the least energy that an electron has to bring for the parts at rest, with no barrier or resonance calculated, and a negative one means that the step gives out energy. Single points in PySCF, in a triple-zeta basis with diffuse functions (quadruple zeta for CCSD(T)), on ωB97X-D3(BJ) structures, with a shared spin–orbit shift and, unless the value is vertical, zero-point energy. A member may never have been made. Each ion has the lowest form that any start reached. Other isomers weren't searched for, and may lie lower. Thresholds of attachment aren't checked against measurements."], "members": [{"member": "e⁻ + In(AsH3) → In⁻ + AsH3", "note": "One determinant may give only part of the spin–orbit lowering of the free In⁻, so thresholds that produce it may be too high.", "ωB97M-V": -0.27, "PBE0-D3(BJ)": -0.27, "r²SCAN-D4": -0.33, "B2GP-PLYP-D3(BJ)": -0.12, "CCSD(T)": -0.32}, {"member": "e⁻ + InMe(AsH3) → InMe⁻ + AsH3", "ωB97M-V": 0.0, "PBE0-D3(BJ)": -0.07, "r²SCAN-D4": -0.16, "B2GP-PLYP-D3(BJ)": 0.07, "CCSD(T)": -0.05}, {"member": "e⁻ + InMe2(AsH3) → InMe2⁻ + AsH3", "ωB97M-V": -1.07, "PBE0-D3(BJ)": -0.94, "r²SCAN-D4": -0.96, "B2GP-PLYP-D3(BJ)": -1.01, "CCSD(T)": -1.15}], "agreement": {"margin": 0.05, "all methods": {"on_each_member's_sign": {"agree": 2, "disagree": 1}, "on_each_pair's_order": {"agree": 3, "disagree": 0}}, "PBE0-D3(BJ) against ωB97M-V": {"on_each_member's_sign": {"agree": 2, "disagree": 0, "too_close_to_tell": 1}, "on_each_pair's_order": {"agree": 3, "disagree": 0}, "mean_difference": 0.02, "mean_absolute_difference_as_percent_of_the_mean_size": 14.9, "mean_absolute_difference_in_changes_between_members_as_percent_of_their_mean_size": 18.7}, "r²SCAN-D4 against ωB97M-V": {"on_each_member's_sign": {"agree": 2, "disagree": 0, "too_close_to_tell": 1}, "on_each_pair's_order": {"agree": 3, "disagree": 0}, "mean_difference": -0.0367, "mean_absolute_difference_as_percent_of_the_mean_size": 24.6, "mean_absolute_difference_in_changes_between_members_as_percent_of_their_mean_size": 25.2}, "B2GP-PLYP-D3(BJ) against ωB97M-V": {"on_each_member's_sign": {"agree": 2, "disagree": 0, "too_close_to_tell": 1}, "on_each_pair's_order": {"agree": 3, "disagree": 0}, "mean_difference": 0.0933, "mean_absolute_difference_as_percent_of_the_mean_size": 20.9, "mean_absolute_difference_in_changes_between_members_as_percent_of_their_mean_size": 8.4}, "CCSD(T) against ωB97M-V": {"on_each_member's_sign": {"agree": 2, "disagree": 0, "too_close_to_tell": 1}, "on_each_pair's_order": {"agree": 3, "disagree": 0}, "mean_difference": -0.06, "mean_absolute_difference_as_percent_of_the_mean_size": 13.4, "mean_absolute_difference_in_changes_between_members_as_percent_of_their_mean_size": 2.8}}}]}